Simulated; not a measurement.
{"property": "migration barrier of a dopant or an impurity", "host": "Y3Al5O12", "host_structure": "garnet", "guest": "Ge", "defect": "interstitial Ge", "charge": 4, "unpaired_electrons": 0, "choice_of_charge": "A rough first look in r²SCAN tried the charges +4, +2 and 0. This one was taken as the lowest of those over part of the gap. It needn't be the stable one at a given Fermi level.", "definition": "The highest point of the lowest path that was found on which the guest can travel without end in at least one direction, counted from the defect's lowest form (a form is a relaxed local minimum), at a fixed charge and spin. As for diffusion in equilibrium, the path needn't pass through that form, though a guest that starts there has to get out of it first. The guest may take a host atom's site while that atom stays beside it (within 3.3 Å for the lowest form, unless the path has a lower one, and about 4.7 Å on the way, or 0.3 Å more in the larger cell). It leaves out the energy to form the defect, and any trapping at others.", "method": "Plane-wave PAW DFT in our DFT code, on the host's r²SCAN lattice, with the supercell fixed and all atoms free. Forms were relaxed from many starts and joined by climbing-image elastic bands, in r²SCAN at 420 eV, in 80 sites with one mean-value k-point. The search then went on from its low forms and hops in 320 sites with the Γ point. In all it took 210 relaxations and 177 bands in r²SCAN. r²SCAN's barrier is from single points on the deciding structures, at 520 eV with one mean-value k-point. HSE06's adds to each of those the change from r²SCAN to HSE06 in the 80-site cell, where both relaxed the forms and the bands. HSE06 had no search of its own. The barrier has no spin polarisation. Single points at 420 eV, with the searches' k-points, then tested the lowest form and the highest saddle against r²SCAN's triplet and, if that lay under 2.5 eV above, against a start with opposite spins. Warnings about magnetism can come from those. A charged cell has a uniform background, and no correction, which would nearly cancel in a barrier. There is no zero-point, thermal, spin–orbit or added dispersion term.", "known_errors": "Against measured barriers of interstitials, r²SCAN missed 13 in covalent semiconductors, mostly silicon, by 0.11 eV on average (at worst 0.75 too low); 5 of H, Li and He in TiO₂, SnO₂ and In₂O₃ by 0.42 eV on average (at worst 1.15 too low); and 10 loosely measured ones, most in nitrides, by 0.43 eV on average (at worst 1.15 too low). HSE06 did about as well. None was of a halogen or in HfO₂, ZrO₂ or Al₂O₃, and a measured barrier can include trapping or be along a harder direction. The search can miss a lower form or path. A second one, with other random starts and twice the effort, moved 3 of 97 barriers by over 0.1 eV. VASP, on the same structures, came within 0.02 eV of 18 r²SCAN barriers of closed-shell defects in hosts with a gap, on average, and 0.11 at worst.", "doubts": ["Some of these results are doubtful; see the notes after them."], "migration_barrier_eV": {"r2SCAN": 1.41, "HSE06": 1.39}, "r2SCAN_barrier_is_for_travel": "in all three dimensions", "directions": {"about": "These are r²SCAN's as relaxed, and those by extent count from form A. Directions and planes are in the conventional cell, and stand for their equivalents, which together may span more dimensions than one path does. All but the lowest had a lighter search, and so are upper bounds.", "r2SCAN_barriers_by_extent_of_travel_eV": {"in all three dimensions": 1.41}, "if_it_never_rests_on_a_host_site": {"r2SCAN_barrier_eV": 0.89, "from_a_form_whose_r2SCAN_energy_is_eV": 0.51, "which_is": "Ge between the sites, with a displaced Al atom 2.7 Å from it. Nearest to the guest are 5 O at 1.71 to 2.01 Å."}}, "path": {"about": "Structures and energies here are r²SCAN's as relaxed, before the final single points, and energies count from form A. A letter stands for all of a form's copies by symmetry, and a hop may be taken either way. Up to five of the lowest forms are listed, with those on the path. Other atoms than those named may lie well off their sites.", "forms": {"A": {"r2SCAN_energy_eV": 0.0, "is": "Ge on a site of Al, with a displaced Al atom 3.0 Å from it. Nearest to the guest are 4 O at 1.73 to 1.82 Å."}, "B": {"r2SCAN_energy_eV": 0.03, "is": "Ge on a site of Al, with a displaced Al atom 2.8 Å from it. Nearest to the guest are 6 O at 1.84 to 2.02 Å."}, "C": {"r2SCAN_energy_eV": 0.06, "is": "Ge on a site of Al, with a displaced Al atom 3.0 Å from it. Nearest to the guest are 4 O at 1.72 to 1.80 Å."}, "D": {"r2SCAN_energy_eV": 0.25, "is": "Ge on a site of Al, with a displaced Al atom 2.9 Å from it. Nearest to the guest are 6 O at 1.86 to 1.98 Å."}, "E": {"r2SCAN_energy_eV": 0.51, "is": "Ge between the sites, with a displaced Al atom 2.7 Å from it. Nearest to the guest are 5 O at 1.71 to 2.01 Å."}, "F": {"r2SCAN_energy_eV": 0.75, "is": "Ge between the sites. Nearest to the guest are 6 O at 1.79 to 2.04 Å."}, "G": {"r2SCAN_energy_eV": 0.94, "is": "Ge between the sites, with a displaced Al atom 2.9 Å from it. Nearest to the guest are 5 O at 1.72 to 2.01 Å."}, "H": {"r2SCAN_energy_eV": 0.94, "is": "Ge between the sites. Nearest to the guest are 4 O at 1.69 to 1.81 Å."}}, "hops": [{"hop": 1, "between": ["E", "F"], "largest_moves": "Al by 0.8 Å and Ge by 0.5 Å", "r2SCAN_energies_along_it_eV": [0.51, 0.76, 0.87, 0.81, 0.75]}, {"hop": 2, "between": ["E", "G"], "largest_moves": "Al by 1.3 Å", "r2SCAN_energies_along_it_eV": [0.51, 0.87, 1.31, 1.08, 0.94]}, {"hop": 3, "between": ["G", "H"], "largest_moves": "Ge by 1.2 Å", "r2SCAN_energies_along_it_eV": [0.94, 1.32, 1.41, 1.3, 1.28, 1.11, 0.94], "is_the_highest": true}, {"hop": 4, "between": ["E", "H"], "largest_moves": "Ge by 1.1 Å", "r2SCAN_energies_along_it_eV": [0.51, 0.73, 1.3, 1.08, 0.94]}], "a_sequence_of_hops_that_repeats": [1, 1, 2, 3, 4, 2, 3, 4], "at_the_highest_saddle": "Nearest to the guest are 4 O at 1.71 to 1.94 Å.", "r2SCAN_top_of_the_lowest_path_found_that_passes_through_A_as_relaxed_eV": 1.48}, "r2SCAN_as_relaxed_by_sites_in_the_supercell_eV": {"80": 1.99, "320": 1.41, "80, for the larger cell's form and saddle": 1.65}, "structures": {"about": "The cells are the host's r²SCAN ones. The atoms are those within 4.5 Å of the guest, in Å from it, as r²SCAN relaxed them. The saddle needn't lie beside the lowest form.", "space_group": "Ia-3d (230)", "conventional_cell_ang": [[12.009, 0.0, 0.0], [0.0, 12.009, 0.0], [0.0, 0.0, 12.009]], "supercell_ang": [[12.009, 12.009, 0.0], [12.009, -12.009, 0.0], [-12.009, 0.0, -12.009]], "lowest_form": ["Ge 0.00 0.00 0.00", "O 1.29 -0.49 -1.05", "O -0.51 -1.22 1.13", "O -1.18 0.65 -1.11", "O 0.22 1.29 1.26", "Al -1.43 1.68 2.02", "Y 0.09 0.08 -3.04", "Y 0.28 -0.31 3.16", "O -2.54 -1.73 -0.89", "O 1.87 -2.56 0.90", "O 2.69 1.85 -0.79", "Al -2.99 0.00 -1.54", "Al 0.09 -3.06 1.48", "O -2.12 2.63 0.76", "Al 3.14 0.10 -1.47", "O -2.11 0.34 2.78", "O -0.27 -2.29 -2.69", "O -0.27 -3.56 -0.30", "Al -1.41 -2.94 -1.50", "O -3.63 0.32 0.27", "O 0.44 2.46 -2.68", "O 0.43 3.64 -0.25", "O 2.49 -0.28 2.69", "Y -3.00 -1.43 1.56", "Y 1.60 -3.01 -1.52", "Al 3.11 -1.45 1.49", "O 3.72 -0.28 0.32", "Al 1.60 3.06 -1.48", "Al 0.38 3.43 1.51", "Y -1.42 3.18 -1.58", "Y 3.32 1.57 1.57", "O -2.33 -0.28 -3.27", "O 2.47 0.45 -3.23", "O 0.48 -2.45 3.29", "O -0.47 2.67 3.13", "O -1.70 -3.29 2.10", "O -3.26 1.88 -2.04", "O 3.42 -1.69 -2.05", "Al -3.81 1.96 0.70"], "highest_saddle": ["Ge 0.00 0.00 0.00", "O 0.53 1.25 1.04", "O 0.08 -1.40 -0.98", "O -1.75 0.34 -0.57", "O -1.02 -0.96 1.33", "O 1.60 0.96 -1.30", "Al -1.80 -1.82 -0.34", "O 2.53 -1.34 0.40", "Al 2.82 -0.11 -0.74", "Al -1.62 1.63 -1.82", "Y -1.88 1.81 1.34", "O -1.08 2.80 -0.63", "O -0.48 0.90 -2.93", "Al -0.13 -1.59 2.77", "Y 1.30 3.06 -0.25", "Y 1.34 -3.15 -0.25", "Al 1.28 1.51 2.84", "O 0.94 -0.31 3.33", "O -1.12 -3.43 0.10", "O 0.96 -2.80 2.15", "O -2.10 -2.17 -2.08", "Y -0.22 -1.61 -3.37", "Al 1.27 1.47 -3.31", "O -0.53 2.14 3.15", "O 3.02 0.90 2.35", "O -3.48 -1.83 0.33", "O 1.65 -0.34 -3.85", "O 1.67 -2.81 -2.67", "O 1.66 3.27 2.15", "Y 2.82 -1.57 2.79", "O 0.95 3.25 -2.64", "O -2.90 0.83 3.09", "O 3.74 -0.96 -2.00", "O 4.47 0.32 -0.03"]}, "notes_on_the_results": {"doubts": ["r²SCAN's barrier changed by -0.59 eV from the smaller supercell to the larger, so it may not be converged in the cell's size.", "In r²SCAN a form with the displaced host atom further from the guest, or the host further rearranged, lies up to 0.6 eV below the lowest compact form. It isn't the zero here, so the barrier may be too low by that much, or the defect may break up before it travels."]}, "warnings_in_any_run_including_those_set_aside": {"cutoff_below_recommended": "The cutoff of 420 eV is below the recommended 500 eV.", "changed_orbitals": "An atom's p, d or f electrons moved to other orbitals or atoms between two SCF runs.", "neb_end_point": "The first end point is at least 0.027 eV higher than another geometry on the same side of the energy maximum, so the barrier from this end point is underestimated.", "lost_moment": "An atom or the cell lost its initial magnetic moment."}, "run_times": ["a first look at one charge, with several r²SCAN relaxations side by side, in our DFT code (81 atoms): 125 s on 16 vCPUs (AMD EPYC).", "a stretch of the search, which is many r²SCAN relaxations and elastic bands, in our DFT code, 5 runs (81 to 321 atoms): 1,964 to 6,159 s each on 16 vCPUs (AMD EPYC).", "r²SCAN single point, in our DFT code, 2 runs (81 atoms): 12 to 16 s each on 16 vCPUs (AMD EPYC).", "r²SCAN single point, at the higher cutoff and on the finer mesh, in our DFT code, 9 runs (321 atoms): 76 to 120 s each on 16 vCPUs (AMD EPYC).", "relaxations in r²SCAN and then in HSE06, in our DFT code, 3 runs (81 atoms): 47 to 57 s each on 16 vCPUs (AMD EPYC).", "elastic bands in r²SCAN and then in HSE06, with their ends' relaxations, in our DFT code, 6 runs (81 atoms): 209 to 403 s each on 16 vCPUs (AMD EPYC).", "HSE06 single point, in our DFT code (81 atoms): 36 s on 16 vCPUs (AMD EPYC).", "r²SCAN single points that test a closed shell against spin-polarised states, in our DFT code, 3 runs (81 to 321 atoms): 37 to 188 s each on 16 vCPUs (AMD EPYC)."]}